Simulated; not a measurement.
{"formula": "EuPdIn", "space_group": "P-62m", "property": "Bader charges", "method": {"name": "r²SCAN, with Bader's analysis of the density", "program": "our DFT code", "known_error": "In our tests on over 100 crystals, our DFT code's and VASP's mean charges of an element differed by 0.01 e in the median, and by about 0.3 e at most, in perchlorates, where our DFT code's match a calculation with all the electrons."}, "notes": ["Sites are numbered by element in the order of the structure's list, and are given only where an element's atoms differ by 0.05 e or more.", "A Bader charge is not an oxidation state: in a salt it's usually smaller, and in an alloy it also counts how the atoms share the space.", "Our own script averages the atoms' charges, and gives any maximum of the density on a bond between two like atoms of a non-metal or metalloid to those atoms.", "Electrons between the atoms, as in an electride, count as an atom's unless the density has a maximum there.", "The remaining notes are on the crystal's structure and ground state.", "A real form can lie above another if it is made at high pressure or temperature. DFT can also misrank two forms, as r²SCAN puts rutile above anatase, and hcp Co above bcc.", "r²SCAN puts Eu's filled 4f levels too high, which narrows the gap of a compound of divalent Eu or closes it, and its volume can be 5% too small.", "r²SCAN can choose the wrong magnetic order in a metal."], "caution": "The crystal's structure or ground state is in some doubt; see the notes after the results.", "values": {"mean_charges_e": {"Eu": 1.28, "Pd": -1.17, "In": -0.11}, "charges_of_unlike_sites_e": {"Pd1": -1.09, "Pd2": -1.22}, "mean_basin_volumes_Å3": {"Eu": 20.2, "Pd": 25.8, "In": 24.7}}, "structure": {"cell": {"a": 7.663, "c": 4.167}, "sites": [["Eu", "3f", 0.4115, 0, 0], ["Pd", "1a", 0, 0, 0], ["Pd", "2d", "1/3", "2/3", 0.5], ["In", "3g", 0.7509, 0, 0.5]], "relaxed_in": "r²SCAN", "starting_structure": "a calculated one from the Materials Project"}, "ground_state": {"method": "r²SCAN", "program": "our DFT code", "energy_above_hull_meV_per_atom": 11, "magnetic_order": "antiferromagnetic", "kind_of_order_is_decided_in_this_method": false}, "notes_on_the_results": {"notes": ["The remaining notes are on the crystal's structure and ground state.", "The crystal lies 11 meV per atom above another structure of this formula, one from the Materials Project in space group Pnma.", "The magnetic order is undecided, since the lowest states are too close to rank with confidence."]}, "run_times": {"this_property": ["Our DFT code, r²SCAN single point with Bader charges (18 atoms, 294 k-points, spin-polarised): 7.0 min on 16 vCPUs (Intel Xeon)."]}}